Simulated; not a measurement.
{"formula": "KGd2CuS4", "space_group": "Cmcm", "property": "lattice thermal conductivity", "of": {"temperature_K": 600}, "method": {"name": "the phonons' Boltzmann equation with three-phonon, four-phonon and isotope scattering but none by spins, and wave-like tunnelling between branches, on forces from r²SCAN", "program": "The DFT code, phono3py 4.13 and FourPhonon 1.3, with our own scripts for the force constants", "known_error": "In our test of r²SCAN near 300 K on 7 crystals with such strongly damped phonons, it was typically a factor of 1.4 from the measured value, and mostly too low. None of those was a metal or a magnet, or held hydrogen."}, "notes": ["The crystal is taken as perfectly ordered, and any mixing of its elements on one kind of site, as in a solid solution, would usually lower the conductivity, and greatly if their masses differ widely.", "The conductivity is a mean over directions, for the perfect lattice as it is at 0 K, whether or not that survives to this temperature.", "The force constants were fitted to the forces in 86 randomly displaced supercells, with Born charges found by perturbation theory with PBEsol, on the crystal as relaxed in that.", "The forces are those of the antiferromagnetic state that was calculated, at 0 K. Heat that the spins carry is left out, and so is their scattering of phonons. That scattering would lower the lattice's part, above all where the spins are disordered. In our test at 300 K, MnF₂, MnO and MnTe, and NiO and Fe₂O₃ with a U, came out at 0.7 to 1.4 times their measured conductivities, but Cr₂O₃ at 3.4 times.", "The strongest bonds set the cubic forces' share, which says little of a loosely held atom.", "The carriers' medians are weighted by the heat that each mode carries, and that of the free path needn't be the product of the other two. These medians follow whichever modes still carry the heat, so more scattering can raise them.", "Branches are counted from the lowest at each wavevector.", "The phonons' mesh has 750 wavevectors, and a listed mode's share of the heat is that of all its equivalent wavevectors together. The modes nearest Γ also stand for the longer waves that the mesh misses, so their shares, and those of the lowest frequencies, depend on the mesh. The four-phonon rates are sampled at random, so the lifetime and share of a mode that is scattered mostly that way can be far off.", "Tunnelling between branches is in the conductivity, and is left out of the shares of the heat and of the medians.", "An element's sites are numbered in the order in which the structure lists them.", "The heat capacity and the diffusivity too are the vibrations' alone.", "Wavevectors q are in the reciprocal axes of the conventional cell.", "The remaining notes are on the crystal's structure and ground state.", "The gap in r²SCAN is typically 20 to 30% too narrow, by our tests.", "r²SCAN can choose the wrong magnetic order, or give one to a crystal that really has none."], "caution": "Some of these results are doubtful; see the notes after them.", "structure": {"cell": {"a": 3.986, "b": 13.591, "c": 13.768}, "sites": [["K", "4c", 0, 0.1078, 0.25], ["Gd", "8f", 0, 0.3655, 0.0623], ["Cu", "4c", 0, 0.8366, 0.25], ["S", "4a", 0, 0, 0], ["S", "4c", 0, 0.4293, 0.25], ["S", "8f", 0, 0.263, 0.6127]], "relaxed_in": "r²SCAN", "starting_structure": "a calculated one from the Materials Project"}, "values": {"conductivity_W_per_m_K": 1.4, "conductivity_by_axis_W_per_m_K": {"a": 2.0, "b": 1.0, "c": 1.2}, "isotopically_pure_conductivity_W_per_m_K": 1.4, "conductivity_in_100_nm_grains_W_per_m_K": 1.1, "conductivity_by_axis_within_one_100_nm_grain_W_per_m_K": {"a": 1.7, "b": 0.77, "c": 0.92}, "frequency_below_which_heat_is_carried_in_100_nm_grains_cm-1": {"50%": 51, "90%": 99}, "percent_of_heat_by_the_lowest_three_branches_in_100_nm_grains": 59, "lattice_thermal_diffusivity_mm2_per_s": 0.81, "isochoric_heat_capacity_MJ_per_m3_K": 1.75, "heat_carriers": {"median_free_path_nm": 16, "median_speed_km_per_s": 2.2, "median_lifetime_ps": 7.2, "percent_of_heat_capacity_that_carries_half_the_heat": 0.85}, "frequency_below_which_heat_is_carried_cm-1": {"50%": 44, "90%": 90}, "percent_of_heat_by_frequency_cm-1": {"0 to 20": 12, "20 to 40": 32, "40 to 60": 28, "60 to 80": 14, "80 to 100": 6, "100 to 120": 2, "120 to 140": 1, "over 140": 4}, "percent_of_heat_by_branch": {"1": 25, "2": 23, "3": 18, "4": 9, "5": 8, "6": 2, "7 to 48": 16}, "modes_that_carry_the_most_heat": [{"branch": 3, "at": "q = (0, 1/5, 0)", "equivalent_wavevectors": 2, "frequency_cm-1": 20, "speed_km_per_s": 4.0, "lifetime_ps": 44, "percent_of_heat": 3.0}, {"branch": 3, "at": "q = (0, 0, 1/5)", "equivalent_wavevectors": 2, "frequency_cm-1": 22, "speed_km_per_s": 4.3, "lifetime_ps": 35, "percent_of_heat": 2.7}, {"branch": 2, "at": "q = (1/15, 1/5, 0)", "equivalent_wavevectors": 4, "frequency_cm-1": 19, "speed_km_per_s": 2.5, "lifetime_ps": 44, "percent_of_heat": 2.2}, {"branch": 2, "at": "q = (1/15, 0, 1/5)", "equivalent_wavevectors": 4, "frequency_cm-1": 21, "speed_km_per_s": 2.8, "lifetime_ps": 33, "percent_of_heat": 2.1}, {"branch": 1, "at": "q = (0, 1/5, 1/5)", "equivalent_wavevectors": 4, "frequency_cm-1": 16, "speed_km_per_s": 2.2, "lifetime_ps": 55, "percent_of_heat": 2.0}, {"branch": 2, "at": "q = (1/15, 1/5, 1/5)", "equivalent_wavevectors": 8, "frequency_cm-1": 24, "speed_km_per_s": 2.6, "lifetime_ps": 18, "percent_of_heat": 1.8}, {"branch": 3, "at": "q = (0, 1/5, 1/5)", "equivalent_wavevectors": 4, "frequency_cm-1": 29, "speed_km_per_s": 3.8, "lifetime_ps": 16, "percent_of_heat": 1.8}, {"branch": 3, "at": "q = (1/15, 0, 0)", "equivalent_wavevectors": 2, "frequency_cm-1": 27, "speed_km_per_s": 4.8, "lifetime_ps": 14, "percent_of_heat": 1.6}], "heat_capacity_weighted_anharmonic_linewidth_percent_of_frequency": 5.1, "that_linewidth_without_four_phonon_scattering_percent": 3.4, "cubic_forces_at_classical_thermal_displacements_percent_of_harmonic": 29, "four_phonon_percent_of_heat_carrying_phonons_scattering": 21, "tunnelling_percent_of_conductivity": 14}, "ground_state": {"method": "r²SCAN", "program": "dft", "energy_above_hull_meV_per_atom": 0, "magnetic_order": "antiferromagnetic"}, "notes_on_the_results": {"notes": ["The conductivity would be 29% higher without four-phonon scattering, and 1% lower in the relaxation-time approximation.", "Our own correction for the longest sound waves, which phono3py's mesh samples poorly, gives 10% of the conductivity.", "The grains' walls are taken to scatter every phonon. The conductivity in grains includes 0.19 W/(m K) of tunnelling, which was calculated again with the walls' scattering added to the modes' widths. The values by axis within one grain include tunnelling.", "Tunnelling isn't calculated again for the mean values without four-phonon scattering and with one isotope of each element, but is held at 0.19 W/(m K).", "By the fitted force constants, the lowest optical mode at Γ is 36 cm⁻¹, moving the atoms mostly along b, with 65% of its kinetic energy on Gd and 25% on S (12% on S1 and 11% on S3); and the lowest mode of the waves that double the cell, at q = (0, 0, 1/2), is 25 cm⁻¹, moving the atoms mostly along b, with 62% of its kinetic energy on Gd and 23% on S (11% on S3). Under 40 cm⁻¹ the fit can be off by tens of cm⁻¹, and can hide a weak instability. A mode can be low because its atoms are heavy, so these shares needn't show which atom is held most loosely.", "At 600 K its phonons are strongly damped. Heat then also shifts their frequencies, which is left out, and can change the value by a third or more.", "A separate calculation of its harmonic spectrum, by frozen waves, found no imaginary mode at its own wavevectors."]}, "run_times": {"this_property": ["Drawing of randomly displaced supercells: 1 s on 4 vCPUs (AMD EPYC).", "r²SCAN single point, 90 runs (spin-polarised): from 26 s (48 atoms, 2×2×2 k-mesh) to 2.5 min (80 atoms, 16 k-points) on 16 vCPUs (AMD EPYC), summing to 88 min.", "PBEsol single point (16 atoms, 24 k-points, spin-polarised): 23 s on 4 vCPUs (AMD EPYC).", "PBEsol single point, 2 runs (16 atoms, spin-polarised): 16 s (160 k-points) and 22 s (180 k-points) on 16 vCPUs (AMD EPYC).", "PBEsol relaxation (16 atoms, 24 k-points, spin-polarised, 6 steps): 35 s on 4 vCPUs (AMD EPYC).", "PBEsol relaxation (16 atoms, 80 k-points, spin-polarised, 2 steps): 15 s on 16 vCPUs (AMD EPYC).", "PBEsol single point with band energies, 2 runs (16 atoms, 180 k-points, spin-polarised): 23 s (bands at 8 k-points) and 35 s (bands at 84 k-points) on 16 vCPUs (AMD EPYC).", "PBEsol DFPT permittivity and Born charges with their ground state (16 atoms, 80 k-points, further k-points of its own for the field's response, spin-polarised): 2.0 min on 16 vCPUs (AMD EPYC).", "phono3py and FourPhonon, phonon Boltzmann transport with three-phonon scattering and randomly sampled four-phonon processes, after a fit of force constants to given forces (16 atoms, 750 three-phonon q-points): 8.0 min on 16 vCPUs (Intel Xeon).", "Together these used 27 vCPU-hours."]}}